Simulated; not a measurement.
{"formula": "Sr2SiO4", "space_group": "P2_1/c", "property": "phonon spectrum", "method": {"name": "harmonic phonons by finite displacements in r²SCAN", "program": "The DFT code for the forces and phonopy 4.13 for the interpolation, with our own scripts for the force constants and sums", "known_error": "In our tests of r²SCAN on insulators without moments, the highest optical frequency at Γ, without any longitudinal shift, was typically 1.3% from the measured one (91 crystals) and the entropy at 298 K 1.2% (62), with nine in ten within about 6 and 4%, but one soft polar mode was 30% too low."}, "notes": ["The force constants are from frozen waves at 8 distinct wavevectors, on a superlattice that is at least 11 Å across.", "The LO–TO splitting is from Born charges and ε∞ found by perturbation theory with r²SCAN.", "The optical frequencies at Γ are without the shift of the longitudinal modes.", "The sums over the modes are given whether or not the crystal survives to each temperature, and leave out anharmonicity and thermal expansion.", "An instability between the calculated wavevectors could be missed, as could a weak one to a uniform strain.", "The Debye temperature is that of a Debye spectrum with the same mean frequency, and can lie far from the usual one, which rests on the sound waves.", "The dispersion's lines are in the reciprocal axes of the conventional cell, and run from Γ up to the wave that doubles the primitive cell. A point with * is interpolated, which is least sure for the lowest branches, and can make a real mode imaginary. At ζ = 0 the longitudinal modes have their shift for that direction.", "Wavevectors q are in the reciprocal axes of the conventional cell.", "The remaining notes are on the crystal's structure and ground state.", "The gap in r²SCAN is typically 20 to 30% too narrow, by our tests."], "values": {"has_imaginary_modes": false, "highest_frequency_cm-1": 1025, "optical_frequencies_at_gamma_cm-1": [71, 73, 80, 85, 97, 102, 102, 106, 113, 118, 123, 124, 130, 132, 136, 136, 142, 145, 146, 146, 159, 164, 167, 169, 171, 172, 184, 188, 190, 192, 202, 204, 205, 206, 207, 213, 221, 226, 231, 232, 235, 244, 249, 256, 258, 354, 360, 362, 370, 379, 391, 393, 406, 488, 489, 498, 498, 503, 503, 512, 513, 517, 521, 532, 543, 836, 837, 838, 842, 861, 871, 876, 892, 902, 904, 908, 942, 951, 952, 964, 970], "highest_longitudinal_frequency_at_gamma_cm-1": 1025, "frequencies_at_zone_boundary_cm-1": {"q = (0, 0, 1/2)": [44, 44, 52, 52, 86, 86, 93, 93, 106, 106, 119, 119, 121, 121, 125, 125, 133, 133, 136, 136, 145, 145, 148, 148, 162, 162, 177, 177, 181, 181, 191, 191, 197, 197, 198, 198, 209, 209, 219, 219, 229, 229, 243, 243, 247, 247, 290, 290, 362, 362, 364, 364, 385, 385, 400, 400, 490, 490, 501, 501, 510, 510, 510, 510, 517, 517, 541, 541, 837, 837, 841, 841, 869, 869, 891, 891, 905, 905, 945, 945, 952, 952, 971, 971], "q = (1/2, 0, 0)": [44, 54, 65, 75, 87, 88, 91, 94, 96, 103, 104, 105, 112, 119, 125, 125, 126, 133, 133, 134, 143, 151, 157, 164, 166, 170, 177, 181, 190, 191, 194, 198, 209, 214, 215, 223, 225, 226, 227, 232, 238, 238, 240, 243, 243, 244, 253, 260, 347, 355, 356, 372, 375, 376, 412, 414, 477, 491, 499, 508, 512, 513, 516, 521, 526, 531, 532, 535, 834, 836, 837, 842, 859, 872, 872, 882, 916, 920, 945, 947, 951, 954, 960, 996], "q = (1/2, 0, 1/2)": [61, 61, 76, 76, 78, 78, 88, 88, 97, 97, 107, 107, 121, 121, 125, 125, 131, 131, 142, 142, 150, 150, 157, 157, 174, 174, 183, 183, 183, 183, 197, 197, 208, 208, 219, 219, 225, 225, 230, 230, 235, 235, 236, 236, 245, 245, 255, 255, 350, 350, 367, 367, 377, 377, 412, 412, 485, 485, 503, 503, 511, 511, 522, 522, 525, 525, 532, 532, 836, 836, 839, 839, 865, 865, 878, 878, 918, 918, 945, 945, 950, 950, 982, 982], "q = (1/2, 1/2, 0)": [63, 63, 78, 78, 91, 91, 92, 92, 101, 101, 115, 115, 126, 126, 133, 133, 136, 136, 149, 149, 157, 157, 167, 167, 172, 172, 179, 179, 192, 192, 197, 197, 209, 209, 212, 212, 218, 218, 222, 222, 232, 232, 242, 242, 251, 251, 260, 260, 358, 358, 364, 364, 388, 388, 407, 407, 487, 487, 498, 498, 502, 502, 508, 508, 524, 524, 529, 529, 835, 835, 841, 841, 863, 863, 879, 879, 923, 923, 938, 938, 965, 965, 982, 982], "q = (0, 1/2, 0)": [67, 67, 73, 73, 78, 78, 101, 101, 114, 114, 117, 117, 120, 120, 129, 129, 134, 134, 144, 144, 150, 150, 159, 159, 174, 174, 176, 176, 181, 181, 189, 189, 198, 198, 201, 201, 204, 204, 212, 212, 223, 223, 248, 248, 250, 250, 287, 287, 360, 360, 374, 374, 378, 378, 402, 402, 488, 488, 496, 496, 502, 502, 510, 510, 521, 521, 532, 532, 838, 838, 844, 844, 864, 864, 889, 889, 904, 904, 915, 915, 968, 968, 1005, 1005], "q = (1/2, 1/2, 1/2)": [76, 76, 81, 81, 82, 82, 89, 89, 105, 105, 120, 120, 128, 128, 129, 129, 142, 142, 146, 146, 159, 159, 170, 170, 175, 175, 179, 179, 188, 188, 189, 189, 207, 207, 216, 216, 218, 218, 225, 225, 231, 231, 237, 237, 250, 250, 257, 257, 358, 358, 368, 368, 392, 392, 402, 402, 487, 487, 497, 497, 502, 502, 506, 506, 525, 525, 529, 529, 836, 836, 840, 840, 865, 865, 876, 876, 927, 927, 936, 936, 968, 968, 979, 979], "q = (0, 1/2, 1/2)": [78, 78, 78, 78, 85, 85, 92, 92, 109, 109, 117, 117, 125, 125, 133, 133, 137, 137, 139, 139, 149, 149, 166, 166, 167, 167, 178, 178, 181, 181, 194, 194, 195, 195, 202, 202, 202, 202, 209, 209, 216, 216, 248, 248, 263, 263, 273, 273, 363, 363, 374, 374, 384, 384, 397, 397, 488, 488, 497, 497, 502, 502, 509, 509, 525, 525, 526, 526, 838, 838, 842, 842, 871, 871, 888, 888, 908, 908, 910, 910, 971, 971, 998, 998]}, "dispersion_cm-1": {"(ζ, 0, 0)": {"ζ = 0": [0, 0, 0, 71, 73, 80, 86, 97, 102, 102, 106, 113, 118, 123, 124, 130, 132, 136, 137, 142, 146, 146, 159, 159, 164, 167, 169, 171, 172, 187, 188, 192, 202, 202, 205, 206, 206, 207, 221, 227, 229, 232, 235, 244, 249, 256, 258, 304, 354, 360, 362, 370, 379, 391, 393, 406, 489, 489, 498, 503, 503, 512, 513, 517, 520, 521, 532, 543, 836, 837, 837, 842, 861, 872, 876, 892, 903, 908, 942, 951, 952, 953, 970, 995], "ζ = 1/4*": [46, 51, 66, 74, 84, 84, 88, 93, 97, 106, 109, 111, 113, 117, 125, 125, 127, 131, 134, 142, 145, 150, 153, 165, 165, 167, 175, 177, 185, 189, 192, 195, 200, 208, 210, 211, 214, 219, 223, 225, 230, 233, 238, 239, 243, 250, 260, 286, 352, 356, 365, 373, 377, 380, 399, 412, 481, 487, 504, 507, 510, 512, 517, 517, 518, 527, 534, 538, 835, 836, 837, 842, 860, 872, 875, 893, 909, 911, 945, 948, 951, 952, 964, 995], "ζ = 1/2": [44, 54, 65, 75, 87, 88, 91, 94, 96, 103, 104, 105, 112, 119, 125, 125, 126, 133, 133, 134, 143, 151, 157, 164, 166, 170, 177, 181, 190, 191, 194, 198, 209, 214, 215, 223, 225, 226, 227, 232, 238, 238, 240, 243, 243, 244, 253, 260, 347, 355, 356, 372, 375, 376, 412, 414, 477, 491, 499, 508, 512, 513, 516, 521, 526, 531, 532, 535, 834, 836, 837, 842, 859, 872, 872, 882, 916, 920, 945, 947, 951, 954, 960, 996]}, "(0, ζ, 0)": {"ζ = 0": [0, 0, 0, 71, 73, 80, 85, 97, 102, 102, 106, 113, 119, 123, 124, 130, 132, 136, 136, 142, 145, 146, 146, 159, 164, 167, 169, 171, 174, 184, 188, 190, 192, 202, 204, 205, 206, 213, 213, 226, 231, 232, 235, 244, 249, 256, 257, 329, 354, 360, 365, 370, 379, 391, 393, 406, 488, 489, 498, 498, 503, 511, 512, 513, 521, 532, 534, 543, 836, 837, 840, 842, 861, 871, 876, 893, 902, 903, 908, 947, 952, 964, 970, 1025], "ζ = 1/4*": [37, 41, 70, 73, 73, 87, 95, 99, 101, 106, 108, 114, 120, 124, 125, 129, 132, 136, 140, 145, 146, 152, 154, 161, 165, 168, 175, 177, 179, 179, 183, 194, 197, 199, 200, 202, 206, 207, 210, 216, 219, 230, 245, 245, 251, 257, 263, 316, 355, 362, 367, 375, 378, 386, 391, 408, 487, 490, 498, 499, 500, 507, 511, 512, 522, 523, 535, 537, 837, 838, 842, 843, 862, 868, 882, 892, 903, 904, 909, 932, 962, 967, 981, 1020], "ζ = 1/2": [67, 67, 73, 73, 78, 78, 101, 101, 114, 114, 117, 117, 120, 120, 129, 129, 134, 134, 144, 144, 150, 150, 159, 159, 174, 174, 176, 176, 181, 181, 189, 189, 198, 198, 201, 201, 204, 204, 212, 212, 223, 223, 248, 248, 250, 250, 287, 287, 360, 360, 374, 374, 378, 378, 402, 402, 488, 488, 496, 496, 502, 502, 510, 510, 521, 521, 532, 532, 838, 838, 844, 844, 864, 864, 889, 889, 904, 904, 915, 915, 968, 968, 1005, 1005]}, "(0, 0, ζ)": {"ζ = 0": [0, 0, 0, 71, 73, 80, 87, 97, 102, 102, 106, 118, 123, 124, 130, 132, 133, 136, 137, 142, 146, 146, 148, 159, 164, 167, 169, 171, 172, 185, 188, 190, 192, 202, 205, 206, 207, 212, 221, 227, 230, 232, 235, 244, 249, 256, 258, 308, 354, 360, 362, 370, 379, 391, 393, 406, 489, 491, 498, 503, 503, 512, 513, 513, 517, 526, 532, 543, 837, 837, 839, 842, 861, 876, 891, 892, 903, 908, 942, 947, 951, 952, 970, 972], "ζ = 1/4*": [24, 28, 49, 59, 72, 86, 92, 92, 104, 106, 110, 119, 123, 124, 129, 131, 133, 134, 136, 141, 142, 144, 153, 155, 159, 166, 171, 172, 178, 187, 188, 190, 193, 197, 203, 204, 205, 216, 220, 223, 229, 230, 238, 243, 248, 253, 271, 304, 356, 361, 364, 368, 380, 389, 395, 404, 489, 491, 499, 502, 505, 511, 511, 515, 518, 519, 537, 543, 837, 837, 840, 842, 864, 874, 891, 892, 904, 907, 943, 946, 952, 952, 970, 972], "ζ = 1/2": [44, 44, 52, 52, 86, 86, 93, 93, 106, 106, 119, 119, 121, 121, 125, 125, 133, 133, 136, 136, 145, 145, 148, 148, 162, 162, 177, 177, 181, 181, 191, 191, 197, 197, 198, 198, 209, 209, 219, 219, 229, 229, 243, 243, 247, 247, 290, 290, 362, 362, 364, 364, 385, 385, 400, 400, 490, 490, 501, 501, 510, 510, 510, 510, 517, 517, 541, 541, 837, 837, 841, 841, 869, 869, 891, 891, 905, 905, 945, 945, 952, 952, 971, 971]}}, "density_of_states": {"bin_width_cm-1": 100, "percent_of_modes": [10, 30, 18, 8, 6, 10, 0, 0, 10, 9, 0]}, "mean_frequency_cm-1": 374, "mean_frequency_by_element_cm-1": {"Sr": 139, "Si": 594, "O": 437}, "debye_temperature_of_the_mean_frequency_K": 718, "widest_gap_cm-1": 291, "branch_groups": [{"branches": 48, "range_cm-1": [0, 329], "kinetic_energy_percent": {"Sr": 50, "O": 43}}, {"branches": 8, "range_cm-1": [347, 414], "kinetic_energy_percent": {"O": 97}}, {"branches": 12, "range_cm-1": [477, 543], "kinetic_energy_percent": {"O": 75, "Si": 24}}, {"branches": 4, "range_cm-1": [834, 844], "kinetic_energy_percent": {"O": 93}}, {"branches": 12, "range_cm-1": [859, 1025], "kinetic_energy_percent": {"O": 58, "Si": 42}}], "zero_point_energy_meV_per_atom": 69.6, "vibrational_free_energy_meV_per_atom": {"50 K": 69, "100 K": 67, "200 K": 56, "298 K": 37, "600 K": -56, "1000 K": -234}, "vibrational_entropy_J_per_K_mol_atoms": {"50 K": 1.7, "100 K": 6.3, "200 K": 15.0, "298 K": 21.8, "600 K": 36.5, "1000 K": 48.4}, "isochoric_heat_capacity_J_per_K_mol_atoms": {"50 K": 3.9, "100 K": 9.6, "200 K": 15.5, "298 K": 18.7, "600 K": 22.7, "1000 K": 24.0}, "isochoric_specific_heat_at_298_K_J_per_g_K": 0.489, "mean_on_site_force_constant_N_per_m": {"Sr": 119, "Si": 749, "O": 251}, "rms_displacement_along_one_axis_at_298_K_Å": {"Sr": 0.086, "Si": 0.068, "O": 0.1}, "rms_displacement_along_one_axis_at_0_K_Å": {"Sr": 0.041, "Si": 0.041, "O": 0.061}, "rms_displacement_by_axis_at_298_K_Å": {"Sr": {"a": 0.092, "b": 0.074, "c": 0.089}, "Si": {"a": 0.07, "b": 0.065, "c": 0.07}, "O": {"a": 0.103, "b": 0.094, "c": 0.103}}}, "measured": ["The measured heat capacity is 19.19 J/(K·mol of atoms), at 298 K (quoted by the CRC Handbook of Chemistry and Physics, 2000).", "The measured standard entropy is 21.87 J/(K·mol of atoms), at 298 K (quoted by the CRC Handbook of Chemistry and Physics, 2000).", "A measured heat capacity is at constant pressure, and so tends to lie above one at constant volume. It also includes any share of the spins and of the conduction electrons.", "A measured entropy includes any share of the spins and of the conduction electrons, and what expansion adds, which a value at a fixed volume leaves out.", "Measured: heat capacity 134.3 J/(mol K) (298.15 K, evaluated compilation).", "Measured: heat capacity 134.3 J/(mol K), or 19.19 J/(K·mol of atoms) (298.15 K, evaluated compilation).", "Measured: standard entropy 153 J/(mol K) (monoclinic).", "Measured: standard entropy 153 J/(mol K), or 21.9 J/(K·mol of atoms) (monoclinic).", "Measured: standard entropy 21.9 J/(K·mol of atoms) (monoclinic)."], "structure": {"cell": {"a": 5.672, "b": 7.089, "c": 11.007, "beta": 117.84}, "sites": [["Sr", "4e", 0.0296, 0.0004, 0.3026], ["Sr", "4e", 0.3135, 0.1579, 0.0767], ["Si", "4e", 0.3394, 0.7212, 0.0812], ["O", "4e", 0.155, 0.6773, 0.6411], ["O", "4e", 0.2428, 0.6817, 0.4291], ["O", "4e", 0.2908, 0.0042, 0.5699], ["O", "4e", 0.3459, 0.2307, 0.8222]], "relaxed_in": "r²SCAN", "starting_structure": "a calculated one from the Materials Project"}, "ground_state": {"method": "r²SCAN", "program": "dft", "energy_above_hull_meV_per_atom": 0, "magnetic_order": "none"}, "notes_on_the_results": {"notes": ["The zone's boundary is listed only where a wave doubles the cell. The softest mode there has 65% of its kinetic energy on Sr and 26% on O, and moves the atoms mostly along a. O moves furthest."]}, "run_times": {"this_property": ["r²SCAN single point (28 atoms, 32 k-points): 21 s on 4 vCPUs (AMD EPYC).", "r²SCAN single point, 190 runs: from 6 s (28 atoms, 32 k-points) to 27 s (56 atoms, 16 k-points) on 16 vCPUs (AMD EPYC), summing to 52 min.", "r²SCAN DFPT permittivity and Born charges with their ground state (28 atoms, 24 k-points, further k-points of its own for the field's response): 14 s on 16 vCPUs (AMD EPYC).", "phonopy, phonon spectrum and thermal properties from given force constants (28 atoms): 17 s on 4 vCPUs (Intel Xeon).", "phonopy, phonon density of states from given force constants (28 atoms): 4 s on 4 vCPUs (AMD EPYC).", "phonopy, phonon dispersion from given force constants (28 atoms): 2 s on 4 vCPUs (AMD EPYC).", "Together these used 14 vCPU-hours."]}}